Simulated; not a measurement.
{"material": "amorphous SiO₂/largely crystalline HfO₂ with an oxide layer of 75% Zr and 25% Sn", "family": "dipole layers between amorphous silica and largely crystalline hafnia", "design": {"dopant": "Zr", "codopant": "Sn", "share": 25}, "added_cations_1e14_per_cm2": {"Sn": 1.81, "Zr": 5.44}, "method": "Learned potentials made this structure. NEP89 quenched the two films, and PET-MAD relaxed them, and then, with every mass set to 25 u, melted the middle of the stack at 5000 K, held it at 3200 K for 4.5 ps, cooled it to 1400 K in 9 ps and then to 100 K, and relaxed it. r²SCAN at 500 eV (PAW, Γ point, dipole correction) then relaxed it for up to 12 steps, towards 0.12 eV/Å. Atoms tagged 0 stayed where the potentials put them, and those tagged 2 moved as one body. The undoped stacks' and crystalline oxides' values were calculated beforehand in the DFT code, with the same PAW files. A threshold shift is the vacuum step of a blank, which is the same stack with a layer of HfO₂, less this stack's.", "check_against_measurements": "This method missed its check: for six elements, differences between mean shifts were 0.32 V off, where 0.25 was allowed and predicting no change gives 0.44. That supports a large change's direction, and not its size. The other quantities are unchecked. No measured shift was compared for Sn. No measured shift was compared for Zr.", "limits": "There is no silicon channel, gate metal or fixed charge, and the layer was put at the interface by hand. The potentials have no explicit long-range electrostatics. PET-MAD's energies favour large dipoles more than r²SCAN's do, so it probably exaggerates differences between layers. The slab's free faces can set its gap. The melt's height is fixed by an assumed volume for each oxide, which the added thickness mostly repeats.", "note": "This is one small glass. Its step scatters from glass to glass by 0.6 to 1.2 V, depending on the layer, so only the mean of many is a prediction. A state's shares are as the DFT code divides it among the atoms, and another division would give other shares.", "zero_of_the_shifts": "The blank only adds HfO₂ to HfO₂, which should shift nothing, yet its vacuum step lies 0.26 ± 0.05 V from that of the stack with no layer, for an unknown cause. So the zero of these shifts is unsure by about that much, and those from the blank were mostly more negative than the measured ones. This layer's mean shift is negative from the blank and positive from the stack with no layer, so the calculation doesn't show which way it moves a threshold.", "threshold_shift_of_all_cells_V": {"mean": -0.15, "standard_error": 0.069, "cells": 124, "mean_from_the_stack_with_no_layer": 0.107}, "r2SCAN": {"vacuum_step_hafnia_less_silica_eV": -1.429, "slab_gap_eV": 2.243, "highest_filled_state_shares": {"O": 0.95, "Si": 0.0, "Hf": 0.05, "Zr": 0.0, "Sn": 0.0}, "lowest_empty_state_shares": {"O": 0.51, "Si": 0.01, "Hf": 0.05, "Zr": 0.06, "Sn": 0.38}, "threshold_shift_V": -0.495, "largest_force_left_eV_per_angstrom": 0.811, "dopants": {"Sn": {"effective_coordination_number": 4.94, "oxygen_bond_angstrom": 2.057, "share_of_its_oxygens_on_Si": 0.11, "share_of_its_oxygens_on_Hf": 0.56}, "Zr": {"effective_coordination_number": 5.35, "oxygen_bond_angstrom": 2.074, "share_of_its_oxygens_on_Si": 0.44, "share_of_its_oxygens_on_Hf": 0.48}}, "Si_O_Si_bridges": 42, "oxygens_on_one_Si": 13, "O_O_bonds": 0}, "structure_from_the_learned_potentials": {"cell_angstrom": [10.5, 10.5, 29.0], "elements": "O O O O O Si O Si O O O O Si O Si O Si O Si O O O O Si O Si Si Si O Si O O O Si O Si Si O Si Si O O Si O O Si O Si O O O O O O O Si Si O O O O Si O O O O O O Si O O Si O O O O Hf O Hf Hf Hf Hf O O O O O O O Hf O O O O O O Hf O Hf Hf O O O O O O Hf O O O O Hf O Hf O O O Hf O Hf O O O O Hf O O O O O Hf Hf Hf O O Hf Hf O O Hf O Hf Hf Hf O O O O O Zr O O Zr O Sn Sn O O O Zr O O Zr O O Zr O Zr", "tags": "111010001010100110011111111010010001111111010010001100111010000001000010112111222221212221211121221211112122112121212222221122122212111112112112111111111111111111111111", "positions_angstrom": [[4.572, 1.292, 10.572], [2.137, 7.808, 9.872], [5.262, 6.361, 10.775], [7.817, 4.798, 7.925], [7.031, 10.401, 15.31], [1.522, 1.25, 6.174], [5.402, 3.393, 7.668], [4.64, 0.647, 6.305], [6.22, 0.116, 12.239], [2.52, 8.545, 5.354], [3.98, 4.411, 9.723], [1.077, 5.396, 6.655], [4.651, 0.204, 9.374], [9.558, 6.74, 7.886], [8.636, 4.002, 6.769], [9.525, 0.869, 9.082], [3.09, 5.572, 13.693], [3.071, 0.876, 6.06], [10.462, 2.067, 8.527], [5.56, 5.504, 20.17], [3.818, 6.974, 13.963], [7.495, 6.851, 9.462], [3.661, 10.063, 12.493], [9.401, 5.515, 11.757], [9.925, 1.31, 11.652], [1.038, 8.099, 11.059], [6.765, 9.571, 11.143], [1.106, 8.886, 6.071], [9.429, 4.197, 15.627], [4.436, 5.568, 5.673], [0.708, 10.421, 5.611], [0.575, 2.779, 9.89], [4.964, 9.688, 5.672], [10.241, 6.297, 6.467], [1.336, 2.779, 5.568], [7.941, 9.037, 15.488], [4.441, 5.023, 11.152], [8.242, 9.962, 10.739], [4.707, 0.696, 12.103], [9.652, 0.151, 10.543], [3.118, 5.31, 12.053], [9.487, 5.228, 10.051], [2.011, 4.146, 6.201], [0.258, 9.461, 10.608], [1.316, 8.785, 7.698], [4.153, 4.334, 8.153], [1.565, 2.436, 12.546], [5.995, 3.208, 6.144], [0.04, 7.7, 5.689], [4.352, 5.691, 7.294], [10.422, 6.956, 11.602], [3.296, 0.635, 15.031], [7.597, 3.036, 6.038], [9.241, 5.176, 5.799], [3.138, 10.13, 9.295], [0.306, 2.702, 11.528], [6.827, 6.702, 10.935], [9.753, 3.099, 7.51], [6.836, 8.095, 11.753], [5.626, 4.54, 5.279], [3.855, 8.33, 7.593], [4.02, 8.399, 5.963], [4.667, 7.1, 5.227], [5.421, 1.825, 5.54], [1.115, 1.322, 7.719], [5.761, 9.616, 9.848], [2.792, 3.655, 7.554], [5.012, 0.698, 7.889], [2.661, 8.774, 8.615], [3.067, 4.83, 5.159], [5.487, 4.1, 11.938], [8.626, 5.834, 8.855], [4.025, 3.747, 17.811], [7.211, 3.856, 18.404], [2.238, 1.972, 23.84], [2.318, 5.642, 20.161], [5.819, 3.934, 16.99], [6.615, 4.69, 15.175], [7.488, 8.37, 23.413], [2.236, 5.783, 22.318], [0.488, 8.371, 23.415], [0.488, 3.119, 23.415], [7.488, 6.896, 22.025], [9.26, 5.778, 20.104], [0.487, 9.621, 21.831], [5.59, 2.678, 20.101], [0.488, 1.648, 22.025], [5.739, 7.224, 23.839], [0.488, 4.371, 21.832], [8.291, 5.86, 15.337], [9.236, 9.664, 23.786], [2.238, 3.048, 19.675], [2.307, 0.172, 20.205], [3.731, 0.872, 17.837], [9.237, 1.972, 23.839], [9.049, 0.514, 20.222], [3.988, 8.369, 23.416], [7.487, 1.647, 22.025], [4.178, 10.198, 19.468], [5.737, 5.783, 22.317], [10.184, 6.821, 15.791], [5.751, 9.776, 17.798], [9.255, 6.041, 13.526], [7.593, 1.105, 18.199], [2.237, 7.223, 23.841], [1.475, 8.683, 15.02], [5.737, 0.534, 22.314], [9.238, 7.222, 23.84], [5.967, 0.138, 20.218], [0.533, 3.577, 17.814], [3.986, 4.369, 21.834], [0.337, 4.387, 19.654], [7.487, 9.62, 21.829], [2.064, 2.197, 17.834], [3.986, 9.619, 21.832], [4.021, 8.289, 19.047], [2.235, 9.664, 23.789], [2.237, 0.534, 22.316], [0.488, 6.897, 22.026], [9.238, 0.535, 22.314], [5.737, 1.974, 23.84], [5.737, 4.415, 23.791], [8.527, 6.133, 17.49], [9.4, 3.122, 19.958], [7.487, 3.119, 23.415], [3.988, 1.647, 22.026], [0.759, 5.99, 18.01], [3.987, 6.896, 22.029], [7.485, 4.37, 21.832], [2.234, 4.414, 23.792], [7.623, 2.288, 19.745], [9.238, 5.784, 22.316], [7.342, 5.874, 19.184], [7.643, 2.44, 13.621], [9.324, 8.699, 19.369], [2.47, 7.021, 18.697], [4.165, 3.926, 19.847], [9.237, 4.413, 23.788], [8.675, 9.129, 16.971], [7.554, 9.753, 19.053], [5.738, 9.665, 23.788], [0.375, 10.13, 19.611], [9.878, 7.593, 17.76], [3.988, 3.119, 23.416], [4.562, 8.97, 15.695], [1.856, 2.994, 15.834], [7.084, 7.638, 15.577], [4.566, 1.929, 13.132], [5.636, 2.272, 15.765], [0.152, 7.641, 13.916], [10.091, 4.045, 12.105], [0.705, 0.828, 18.113], [0.675, 4.794, 16.163], [7.729, 5.636, 11.742], [8.627, 1.573, 15.139], [5.048, 0.382, 16.209], [3.477, 6.685, 17.099], [3.829, 4.194, 14.279], [1.67, 8.298, 12.538], [2.754, 2.361, 14.143], [1.574, 5.599, 14.323], [1.161, 8.524, 18.536], [5.257, 7.725, 17.255], [6.8, 7.807, 18.913], [9.085, 8.918, 14.324], [5.978, 3.365, 13.702], [5.958, 5.86, 17.481], [3.179, 8.908, 14.128]]}, "structure_after_r2SCAN": {"cell_angstrom": [10.5, 10.5, 29.0], "elements": "O O O O O Si O Si O O O O Si O Si O Si O Si O O O O Si O Si Si Si O Si O O O Si O Si Si O Si Si O O Si O O Si O Si O O O O O O O Si Si O O O O Si O O O O O O Si O O Si O O O O Hf O Hf Hf Hf Hf O O O O O O O Hf O O O O O O Hf O Hf Hf O O O O O O Hf O O O O Hf O Hf O O O Hf O Hf O O O O Hf O O O O O Hf Hf Hf O O Hf Hf O O Hf O Hf Hf Hf O O O O O Zr O O Zr O Sn Sn O O O Zr O O Zr O O Zr O Zr", "tags": "111010001010100110011111111010010001111111010010001100111010000001000010112111222221212221211121221211112122112121212222221122122212111112112112111111111111111111111111", "positions_angstrom": [[4.679, 1.305, 10.568], [2.164, 7.777, 9.835], [5.251, 6.475, 10.759], [7.817, 4.798, 7.925], [7.609, 10.834, 15.031], [1.522, 1.25, 6.174], [5.402, 3.393, 7.668], [4.64, 0.647, 6.305], [6.194, 0.008, 12.314], [2.52, 8.545, 5.354], [3.847, 4.514, 9.683], [1.077, 5.396, 6.655], [4.698, 0.191, 9.374], [9.558, 6.74, 7.886], [8.636, 4.002, 6.769], [9.523, 0.885, 9.105], [3.245, 5.724, 13.61], [3.071, 0.876, 6.06], [10.462, 2.067, 8.527], [5.823, 5.798, 19.686], [3.989, 7.127, 13.843], [7.517, 6.857, 9.479], [3.552, 10.384, 12.58], [9.418, 5.538, 11.758], [9.969, 1.376, 11.647], [1.09, 8.139, 10.987], [6.815, 9.552, 11.164], [1.106, 8.886, 6.071], [9.244, 4.131, 15.545], [4.436, 5.568, 5.673], [0.708, 10.421, 5.611], [0.575, 2.843, 9.838], [4.964, 9.688, 5.672], [10.241, 6.297, 6.467], [1.336, 2.779, 5.568], [8.383, 9.402, 15.145], [4.406, 5.133, 11.034], [8.287, 10.023, 10.843], [4.784, 0.782, 12.111], [9.693, 0.191, 10.564], [3.148, 5.433, 12.002], [9.475, 5.248, 10.071], [2.011, 4.146, 6.201], [0.306, 9.506, 10.592], [1.316, 8.785, 7.698], [4.153, 4.334, 8.153], [1.692, 2.545, 12.339], [5.995, 3.208, 6.144], [0.04, 7.7, 5.689], [4.352, 5.691, 7.294], [10.496, 6.986, 11.536], [3.321, 1.004, 15.116], [7.597, 3.036, 6.038], [9.241, 5.176, 5.799], [3.187, 10.098, 9.35], [0.338, 2.76, 11.451], [6.838, 6.699, 10.929], [9.753, 3.099, 7.51], [6.949, 8.071, 11.771], [5.626, 4.54, 5.279], [3.855, 8.33, 7.593], [4.02, 8.399, 5.963], [4.667, 7.1, 5.227], [5.421, 1.825, 5.54], [1.115, 1.322, 7.719], [5.822, 9.612, 9.869], [2.792, 3.655, 7.554], [5.012, 0.698, 7.889], [2.661, 8.774, 8.615], [3.067, 4.83, 5.159], [5.473, 4.08, 11.623], [8.626, 5.834, 8.855], [4.136, 4.214, 17.443], [7.415, 4.204, 17.998], [2.571, 2.288, 23.416], [2.66, 5.904, 19.744], [5.894, 4.424, 16.669], [6.641, 5.014, 14.776], [7.821, 8.686, 22.989], [2.569, 6.1, 21.894], [0.82, 8.687, 22.992], [0.821, 3.436, 22.991], [7.821, 7.213, 21.601], [9.627, 6.087, 19.741], [0.82, 9.938, 21.407], [5.854, 2.976, 19.59], [0.821, 1.965, 21.602], [6.071, 7.541, 23.415], [0.821, 4.688, 21.409], [8.234, 6.168, 15.327], [9.568, 9.98, 23.363], [2.448, 3.295, 19.257], [2.628, 0.462, 19.794], [4.077, 1.284, 17.662], [9.569, 2.288, 23.415], [9.34, 0.792, 19.707], [4.321, 8.686, 22.993], [7.819, 1.963, 21.601], [4.526, 10.496, 19.183], [6.07, 6.1, 21.893], [10.247, 6.827, 15.506], [6.154, 10.168, 17.389], [9.292, 6.117, 13.426], [8.154, 1.596, 17.513], [2.57, 7.539, 23.418], [1.604, 8.619, 15.043], [6.069, 0.85, 21.891], [9.57, 7.539, 23.417], [6.406, 0.519, 19.75], [0.625, 3.706, 17.505], [4.318, 4.686, 21.41], [0.652, 4.676, 19.297], [7.82, 9.937, 21.406], [2.256, 2.393, 17.424], [4.318, 9.936, 21.408], [4.333, 8.641, 18.597], [2.568, 9.981, 23.366], [2.569, 0.851, 21.892], [0.82, 7.214, 21.602], [9.57, 0.851, 21.89], [6.07, 2.29, 23.416], [6.069, 4.732, 23.368], [8.918, 6.453, 17.307], [9.61, 3.477, 19.654], [7.82, 3.435, 22.992], [4.32, 1.964, 21.603], [1.178, 6.173, 17.543], [4.32, 7.212, 21.605], [7.818, 4.687, 21.408], [2.567, 4.731, 23.368], [7.917, 2.621, 19.307], [9.57, 6.1, 21.893], [7.69, 6.171, 18.91], [7.857, 2.664, 13.641], [9.685, 8.911, 18.984], [2.889, 7.211, 18.241], [4.348, 4.148, 19.469], [9.57, 4.729, 23.365], [9.106, 9.412, 16.63], [7.964, 10.003, 18.62], [6.071, 9.981, 23.365], [0.733, 10.333, 19.239], [10.356, 7.876, 17.347], [4.32, 3.435, 22.993], [4.844, 9.348, 15.355], [1.913, 3.234, 15.498], [7.384, 8.09, 15.276], [4.843, 2.03, 13.168], [6.092, 2.557, 15.682], [0.292, 7.649, 13.705], [10.146, 4.087, 12.1], [0.996, 0.958, 17.663], [0.639, 4.854, 15.859], [7.69, 5.557, 11.739], [8.192, 2.229, 15.551], [5.144, 0.746, 15.978], [4.025, 6.952, 16.705], [4.033, 4.342, 14.148], [1.803, 8.356, 12.441], [2.89, 2.533, 13.88], [1.73, 5.742, 14.226], [1.56, 8.707, 18.235], [5.656, 8.114, 16.888], [7.124, 8.149, 18.577], [9.442, 9.133, 13.97], [6.18, 3.641, 13.372], [6.576, 6.281, 16.918], [3.237, 8.99, 14.045]]}, "run_times": ["melt and quench of 2 cells with the learned potential PET-MAD, 64 runs (168 atoms): 4,384 to 7,392 s each on 4 vCPUs (AMD EPYC).", "r²SCAN relaxation, 128 runs (168 atoms): 112 to 1,447 s each on 16 vCPUs (AMD EPYC, Intel Xeon).", "HSE06 single point, 4 runs (168 atoms): 461 to 690 s each on 16 vCPUs (AMD EPYC, Intel Xeon)."]}